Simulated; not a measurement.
{"film": "amorphous SiO₂ with one OH group to six Si", "guest": "Ir", "charge": "0", "method": "Plane-wave PAW DFT in our DFT code, at Γ, in fixed periodic cells with one added atom of the guest. Many starts were proposed by a learned potential, and r²SCAN found every structure here, with a cutoff of 330 eV, coarse grids and a held total spin. Energies are single points at those structures, with a free spin and the program's search for lower electronic states, in r²SCAN, r²SCAN+rVV10 and PBEsol at 570 eV, and in HSE06 and DD-PBE0 at 510 eV. (The cutoffs are smooth, and the program's warnings quote their upper ends, 10% higher.) Another method may prefer another site, spin or path than r²SCAN's. DD-PBE0 is PBE0 with 1/ε∞ of exact exchange, here 0.47. A full shell with a wide gap was tested for a magnetic state only in r²SCAN. There is no spin–orbit coupling, and no thermal or zero-point term. A cell's highest filled and lowest empty Kohn–Sham levels are given where they lie at the guest, shifted for its images, which can put them outside the gap.", "cells": "The film is modelled by 5 periodic cells, with no surface, which were chosen from 12 for a low energy and a wide gap. Each was built from chosen groups, with no dangling bond, by Wooten, Winer and Weaire's bond switching on our own rough springs, at a chosen 2.15 g/cm³, so its chemistry is assumed, and a deposited film has more defects. The learned potential PET-MAD-S 1.6 then relaxed each, with or without a brief anneal, and kept whichever of 60 or more local disturbances lowered it, and r²SCAN+rVV10 relaxed it to zero stress. This record uses 3 of them.", "check_against_measurements": "This film and charge haven't been checked. In the method's main check, which it missed, singly charged ions' barriers in SiO₂ and As₂Se₃ were about a quarter too low. Six looser comparisons were from 56% too low to 31% too high, and four disputed or doubtful measurements were missed by factors of 2 to 9.", "known_errors": "Cells' barriers scatter by a median 21% of their mean. A missed chain leaves a barrier too high, and a missed site too low. Searched twice as hard from another seed, 11 barriers under 2.8 eV moved by a mean of 7% (37% at worst). Higher ones are usually too high: 11 moved by a mean of 12% (39% at worst), mostly downwards. The RPA, at r²SCAN's structures, differed from 113 full shells' barriers by a mean of 4%, and VASP's r²SCAN from 14 barriers by 1%. In cells four times as large, 9 barriers at charge +1 moved by a mean of 1.4%, and 3 other saddles weren't found again. Real films have rarer and deeper traps, and other defects, than a few small cells do.", "film_alone": {"atoms_in_a_cell": {"Si": 36, "O": 75, "H": 6}, "density_g_per_cm3": 2.2, "r²SCAN_permittivity_at_Γ_as_a_median_of_three_cells": {"static": 3.94, "optical": 2.13}, "gap_at_Γ_eV": {"r²SCAN": 6.36, "r²SCAN+rVV10": 6.23, "PBEsol": 5.64, "HSE06": 7.5, "DD-PBE0": 10.59}}, "definitions": "A cell's barrier is the highest top on the lowest chain of hops found that takes the guest from its lowest site to a site at least 10 Å away, and counts from the lowest site. The search, in r²SCAN, pulled the guest from the low sites in many directions, ran elastic bands between some of them, converged the saddles that mattered, and relaxed to both sides of each. The other methods were run only at the first site and r²SCAN's one or two highest tops, so they can miss their own highest. It's that atom's own barrier, with no field and no other defect. The charge is the whole cell's, and the barrier has no correction for its images. The film's strain energy is that of its atoms as they stand, with the guest taken away, over the untouched film. Its lasting change compares the last site with the first, each emptied and relaxed. Two of the film's atoms count as bonded up to 0.33 Å over their covalent radii's sum, unless both are Si, Ge, B or P and they share two or more N, O or C neighbours. A bond is listed as broken or made only if their distance also changes by over 0.5 Å, and a metal's contacts with metals, Si or Ge aren't listed.", "this_charge's_mean_energy_over_the_stablest_at_mid-gap_eV": {"r²SCAN": 0.0, "HSE06": 0.0}, "mean_barrier_eV": {"r²SCAN": 2.58, "r²SCAN+rVV10": 2.63, "PBEsol": 2.59, "HSE06": 2.51, "DD-PBE0": 2.55}, "methods_spread_percent_of_r²SCAN's": 5, "methods_agree_on_the_cells'_order": false, "rates": {"about": "log₁₀ of the rate a second of such a move, from each method's mean barrier, with an assumed prefactor of 10¹³ a second, no field, and the film and the charge unchanged. An error of 0.2 eV is 1.5 powers of ten at 400 °C.", "100 °C": {"r²SCAN": -21.8, "r²SCAN+rVV10": -22.5, "PBEsol": -22.0, "HSE06": -20.9, "DD-PBE0": -21.4, "r²SCAN's_slowest_and_fastest_cells": [-27.3, -16.4]}, "400 °C": {"r²SCAN": -6.3, "r²SCAN+rVV10": -6.7, "PBEsol": -6.4, "HSE06": -5.8, "DD-PBE0": -6.1, "r²SCAN's_slowest_and_fastest_cells": [-9.3, -3.3]}}, "by_cell": {"cell 1": {"search": "6 paths that a learned potential proposed, 718 pulls (113 of them drawing together atoms of the film that had lost a bond) and 15 bands met 514 sites and 59 converged saddles, in 32,305 force calls, of which the last 4,495 gained little or nothing.", "barrier_eV": {"r²SCAN": 2.59, "r²SCAN+rVV10": 2.65, "PBEsol": 2.84, "HSE06": 2.54, "DD-PBE0": 2.42}, "r²SCAN": {"lowest_site": {"film's_bonds_changed": {"broken": {"O–H": 2}, "made": {"O–H": 1}}, "neighbours_Å": "H 1.55, O 1.93, H 1.99, O 2.11, O 2.30", "guest's_Bader_charge_e": 0.64, "cell's_moment_μB": 1.0, "guest's_Hirshfeld_moment_μB": 0.81, "highest_filled_level": {"over_the_film's_valence_edge_eV": 2.78, "share_on_the_guest": 0.63}, "lowest_empty_level": {"over_the_film's_valence_edge_eV": 4.08, "share_on_the_guest": 0.7}, "film's_strain_energy_eV": 6.06, "atoms_within_3.6_Å_of_the_guest_xyz": "H -0.15 -0.82 -1.31; O 1.92 -0.08 0.12; H -0.13 -1.87 0.67; O -2.07 0.16 0.37; O 0.14 1.19 1.97; H -2.20 1.09 0.67; O -0.48 -2.78 0.91; Si -0.21 2.67 1.40; Si 2.95 -1.25 0.52; O 0.86 3.12 0.29; O 0.60 2.34 -2.21; O -1.77 2.69 0.85; O -0.55 -1.08 3.18; Si 0.18 0.35 3.39; Si -3.43 -0.67 -0.12"}, "highest_top": {"distance_from_the_lowest_site_Å": 10.4, "film's_bonds_changed_since_then": {"broken": {"O–H": 1}, "made": {"O–H": 1}}, "neighbours_Å": "H 1.52, O 2.06, O 2.28, O 2.33", "guest's_Bader_charge_e": 0.57, "cell's_moment_μB": 1.0, "guest's_Hirshfeld_moment_μB": 0.84, "highest_filled_level": {"over_the_film's_valence_edge_eV": 2.34, "share_on_the_guest": 0.71}, "lowest_empty_level": {"over_the_film's_valence_edge_eV": 4.29, "share_on_the_guest": 0.74}, "film's_strain_energy_eV": 6.69, "atoms_within_3.6_Å_of_the_guest_xyz": "H -1.07 -0.01 -1.08; O 1.07 0.52 -1.68; O 0.21 -0.16 2.27; O 0.39 2.29 -0.10; O -2.56 -0.18 1.10; Si 0.89 2.20 -1.71; O -1.62 -2.56 0.69; Si 2.14 -0.63 -2.18; Si 1.32 -1.35 2.54; Si -2.83 -1.56 0.31; Si -0.07 1.30 3.01; O 2.65 -1.09 1.66; O -2.82 -1.33 -1.30; O 3.11 -1.03 -0.96; O -1.52 1.76 2.52; O 0.61 -2.71 2.11; O 1.21 -1.80 -2.74; Si -2.81 1.34 1.62; Si 0.92 3.20 1.12; O 1.06 2.29 2.45; O -0.52 2.56 -2.44"}, "hops": [{"top_eV": 2.3, "top_is": "the highest point of a pull or a band, as no saddle converged", "neighbours_at_the_top_Å": "H 1.54, O 2.24, O 2.37, O 2.46, O 2.52", "next_site_eV": 0.87, "neighbours_there_Å": "H 1.55, O 2.05, O 2.36, O 2.57, O 2.61", "guest_moves_Å": 1.7, "film's_largest_move_Å": 1.7, "lesser_sites_passed": 1}, {"top_eV": 2.33, "top_is": "the highest point of a pull or a band, as no saddle converged", "neighbours_at_the_top_Å": "H 1.52, O 2.05, O 2.25, O 2.30", "next_site_eV": 0.53, "neighbours_there_Å": "H 1.55, O 2.07, O 2.23, O 2.32", "guest_moves_Å": 0.9, "film's_largest_move_Å": 1.3, "lesser_sites_passed": 2}, {"top_eV": 2.0, "neighbours_at_the_top_Å": "H 1.55, O 2.06, O 2.22, O 2.46", "next_site_eV": 0.56, "neighbours_there_Å": "H 1.54, O 1.89, O 2.03, Si 2.27", "guest_moves_Å": 1.2, "film's_largest_move_Å": 2.0, "lesser_sites_passed": 4}, {"top_eV": 2.26, "top_is": "the highest point of a pull or a band, as no saddle converged", "neighbours_at_the_top_Å": "H 1.53, O 1.93, O 2.06, Si 2.25", "next_site_eV": 0.23, "neighbours_there_Å": "H 1.53, O 1.90, O 2.06, O 2.39, Si 2.44", "guest_moves_Å": 4.4, "film's_largest_move_Å": 5.8, "lesser_sites_passed": 5}, {"top_eV": 2.59, "neighbours_at_the_top_Å": "H 1.54, O 2.05, O 2.44", "next_site_eV": 1.36, "neighbours_there_Å": "H 1.54, O 2.08, O 2.14, O 2.35", "guest_moves_Å": 6.6, "film's_largest_move_Å": 5.9, "lesser_sites_passed": 7}, {"top_eV": 2.59, "neighbours_at_the_top_Å": "H 1.52, O 2.06, O 2.28, O 2.33", "next_site_eV": 2.18, "neighbours_there_Å": "H 1.52, O 2.09, O 2.12, O 2.30", "guest_moves_Å": 3.0, "film's_largest_move_Å": 2.7, "lesser_sites_passed": 4}], "film's_bonds_changed_at_the_end": {"broken": {"O–H": 1}, "made": {"O–H": 1}}, "lasting_change_in_the_film_eV": 2.14}}, "cell 2": {"search": "10 paths that a learned potential proposed, 536 pulls (42 of them drawing together atoms of the film that had lost a bond) and 19 bands met 301 sites and 61 converged saddles, in 19,960 force calls, of which the last 7,448 gained little or nothing.", "barrier_eV": {"r²SCAN": 2.98, "r²SCAN+rVV10": 3.03, "PBEsol": 2.78, "HSE06": 2.81, "DD-PBE0": 3.11}, "r²SCAN": {"lowest_site": {"film's_bonds_changed": {"broken": {"Si–O": 1, "O–H": 1}}, "neighbours_Å": "H 1.55, O 1.94, O 1.94, Si 2.25, O 2.27", "guest's_Bader_charge_e": 0.43, "cell's_moment_μB": 1.0, "guest's_Hirshfeld_moment_μB": 0.68, "highest_filled_level": {"over_the_film's_valence_edge_eV": 2.36, "share_on_the_guest": 0.53}, "lowest_empty_level": {"over_the_film's_valence_edge_eV": 3.17, "share_on_the_guest": 0.59}, "film's_strain_energy_eV": 10.37, "atoms_within_3.6_Å_of_the_guest_xyz": "H 1.39 -0.05 0.68; O -0.93 -0.69 1.55; O 0.64 1.08 -1.48; Si 0.66 -2.05 -0.67; O -2.11 0.11 -0.82; H -2.76 -0.28 -0.23; O -0.29 -2.40 -1.95; O 2.23 -2.08 -1.11; Si -0.60 -0.85 3.10; Si 1.69 1.14 -2.70; O 0.40 -3.35 0.28; Si -2.46 0.46 -2.41"}, "highest_top": {"distance_from_the_lowest_site_Å": 5.7, "film's_bonds_changed_since_then": {"made": {"Si–O": 1, "O–H": 1}}, "neighbours_Å": "H 1.68, O 2.03, Si 2.34", "guest's_Bader_charge_e": 0.12, "cell's_moment_μB": 1.0, "guest's_Hirshfeld_moment_μB": 0.91, "highest_filled_level": {"over_the_film's_valence_edge_eV": 2.03, "share_on_the_guest": 0.76}, "lowest_empty_level": {"over_the_film's_valence_edge_eV": 3.37, "share_on_the_guest": 0.8}, "film's_strain_energy_eV": 4.11, "atoms_within_3.6_Å_of_the_guest_xyz": "H 0.87 1.43 -0.17; O 0.37 -1.98 -0.26; O -0.15 2.11 0.12; Si 0.42 -1.22 -1.96; O -2.13 0.72 -1.85; O 0.21 0.12 -2.97; O -3.08 -0.43 0.17; Si -0.96 1.21 -2.86; O 2.17 0.41 2.59; Si 0.73 -3.25 0.74; O 1.94 -1.69 -2.33; Si -0.43 3.37 -0.92; O -0.61 -2.32 -2.64; Si -3.39 0.76 -0.86; H -1.14 -2.85 1.88"}, "hops": [{"top_eV": 1.59, "top_is": "the highest point of a pull or a band, as no saddle converged", "neighbours_at_the_top_Å": "H 1.53, O 1.88, O 2.08, Si 2.43", "next_site_eV": 0.76, "neighbours_there_Å": "H 1.54, O 1.90, O 2.08, O 2.38, Si 2.40", "guest_moves_Å": 0.4, "film's_largest_move_Å": 0.9}, {"top_eV": 1.58, "neighbours_at_the_top_Å": "H 1.54, O 1.96, O 2.44", "next_site_eV": 0.85, "neighbours_there_Å": "H 1.54, O 1.92, O 2.13, O 2.44", "guest_moves_Å": 2.2, "film's_largest_move_Å": 2.6, "lesser_sites_passed": 2}, {"top_eV": 2.92, "neighbours_at_the_top_Å": "H 1.69, O 2.08, O 2.12, O 2.66", "next_site_eV": 2.04, "neighbours_there_Å": "O 1.89, O 2.20, Si 2.25", "guest_moves_Å": 3.0, "film's_largest_move_Å": 1.7, "lesser_sites_passed": 4}, {"top_eV": 2.54, "neighbours_at_the_top_Å": "O 1.89, Si 2.22, O 2.56", "next_site_eV": 2.24, "neighbours_there_Å": "O 1.91, Si 2.24, O 2.30", "guest_moves_Å": 1.6, "film's_largest_move_Å": 1.3, "lesser_sites_passed": 1}, {"top_eV": 2.98, "neighbours_at_the_top_Å": "H 1.68, O 2.03, Si 2.34", "next_site_eV": 0.56, "neighbours_there_Å": "H 1.53, O 1.91, O 2.13", "guest_moves_Å": 2.4, "film's_largest_move_Å": 2.0, "lesser_sites_passed": 2}, {"top_eV": 2.42, "neighbours_at_the_top_Å": "H 1.54, O 1.95, O 2.41, O 2.62", "next_site_eV": 2.25, "neighbours_there_Å": "H 1.53, O 1.96, O 2.25, O 2.43", "guest_moves_Å": 4.8, "film's_largest_move_Å": 4.5, "lesser_sites_passed": 3}], "film's_bonds_changed_at_the_end": {"broken": {"O–H": 1}, "made": {"Si–O": 1, "O–H": 1}}, "lasting_change_in_the_film_eV": -0.03}}, "cell 3": {"search": "7 paths that a learned potential proposed, 357 pulls (27 of them drawing together atoms of the film that had lost a bond) and 17 bands met 235 sites and 49 converged saddles, in 15,266 force calls, of which the last 4,491 gained little or nothing.", "barrier_eV": {"r²SCAN": 2.17, "r²SCAN+rVV10": 2.22, "PBEsol": 2.13, "HSE06": 2.18, "DD-PBE0": 2.13}, "r²SCAN": {"lowest_site": {"film's_bonds_changed": {"broken": {"O–H": 1}}, "neighbours_Å": "H 1.54, O 1.90, O 2.15, O 2.49", "guest's_Bader_charge_e": 0.61, "cell's_moment_μB": 1.0, "guest's_Hirshfeld_moment_μB": 0.83, "highest_filled_level": {"over_the_film's_valence_edge_eV": 3.11, "share_on_the_guest": 0.7}, "lowest_empty_level": {"over_the_film's_valence_edge_eV": 4.35, "share_on_the_guest": 0.75}, "film's_strain_energy_eV": 5.68, "atoms_within_3.6_Å_of_the_guest_xyz": "H 0.84 -1.28 0.16; O 1.23 1.08 -0.97; O -1.61 -1.13 0.86; O -0.99 2.23 -0.48; Si -2.55 -1.57 -0.45; O 1.15 0.95 2.71; O -3.00 -0.29 -1.34; Si 2.65 1.03 -1.68; O -1.32 1.12 -2.85; Si -1.96 -1.09 2.50; Si -0.98 2.49 -2.09; O -1.71 -2.59 -1.40; O -0.81 2.66 2.08; O -0.59 -0.94 3.35; Si 0.78 2.47 2.41; Si -1.54 3.17 0.73"}, "highest_top": {"distance_from_the_lowest_site_Å": 4.3, "film's_bonds_changed_since_then": "none", "neighbours_Å": "H 1.52, O 2.06, O 2.13", "guest's_Bader_charge_e": 0.58, "cell's_moment_μB": 1.0, "guest's_Hirshfeld_moment_μB": 0.88, "highest_filled_level": {"over_the_film's_valence_edge_eV": 2.51, "share_on_the_guest": 0.77}, "lowest_empty_level": {"over_the_film's_valence_edge_eV": 3.97, "share_on_the_guest": 0.79}, "film's_strain_energy_eV": 6.51, "atoms_within_3.6_Å_of_the_guest_xyz": "H 0.38 0.60 1.34; O -0.27 1.93 -0.65; O 0.43 -1.96 0.73; Si -1.76 1.71 -1.48; O -1.45 0.47 -2.52; Si 0.72 -1.93 2.37; Si 1.03 2.92 -0.83; Si -0.15 -3.20 -0.24; O 0.03 -2.70 -1.76; O 0.86 -0.49 3.10; O -2.91 1.43 -0.50; O 1.99 2.78 0.47"}, "hops": [{"top_eV": 1.17, "neighbours_at_the_top_Å": "H 1.53, O 1.90, O 2.52", "next_site_eV": 0.56, "neighbours_there_Å": "H 1.53, O 1.94, O 2.23", "guest_moves_Å": 2.5, "film's_largest_move_Å": 1.1, "lesser_sites_passed": 1}, {"top_eV": 2.17, "neighbours_at_the_top_Å": "H 1.52, O 2.06, O 2.13", "next_site_eV": 1.31, "neighbours_there_Å": "H 1.53, O 2.13, O 2.14", "guest_moves_Å": 2.4, "film's_largest_move_Å": 2.1, "lesser_sites_passed": 2}, {"top_eV": 1.79, "neighbours_at_the_top_Å": "H 1.53, O 2.06, O 2.39", "next_site_eV": 0.97, "neighbours_there_Å": "H 1.53, O 2.00, O 2.05", "guest_moves_Å": 3.3, "film's_largest_move_Å": 4.3, "lesser_sites_passed": 7}, {"top_eV": 1.97, "neighbours_at_the_top_Å": "H 1.52, O 2.10, O 2.29, O 2.44", "next_site_eV": 1.24, "neighbours_there_Å": "H 1.53, O 2.13, O 2.15, O 2.48", "guest_moves_Å": 3.7, "film's_largest_move_Å": 4.3, "lesser_sites_passed": 6}, {"top_eV": 2.05, "neighbours_at_the_top_Å": "H 1.52, O 2.07", "next_site_eV": 1.0, "neighbours_there_Å": "H 1.55, O 2.09, O 2.11, O 2.32", "guest_moves_Å": 2.2, "film's_largest_move_Å": 2.7, "lesser_sites_passed": 1}, {"top_eV": 2.17, "neighbours_at_the_top_Å": "H 1.54, O 2.26, O 2.28, O 2.40, O 2.45", "next_site_eV": 1.71, "neighbours_there_Å": "H 1.53, O 2.13, O 2.14, O 2.32, O 2.48", "guest_moves_Å": 2.2, "film's_largest_move_Å": 3.2, "lesser_sites_passed": 1}], "film's_bonds_changed_at_the_end": {"made": {"Si–O": 1}}, "lasting_change_in_the_film_eV": 1.29}}}, "doubts": ["Some of these results are doubtful; see the notes after them."], "notes_on_the_results": {"doubts": ["In cell 1 the guest leaves the film damaged, so a lower way probably exists, which may be a collective one.", "In the single step over the highest top in cell 2, one of the film's atoms moves 2.7 Å, and the guest only 0.5 Å. That may be what frees the guest, or a lower chain may avoid it.", "In cell 3 the guest leaves the film damaged, so a lower way probably exists, which may be a collective one.", "In the single step over the highest top in cell 3, one of the film's atoms moves 1.9 Å, and the guest only 0.1 Å. That may be what frees the guest, or a lower chain may avoid it."]}, "run_times": ["further relaxations at one charge, in r²SCAN at the searches' cutoff, in our DFT code, 3 runs (118 atoms): 194 to 216 s each on one H100.", "a stretch of the search for hops, in r²SCAN at the searches' cutoff, in our DFT code, 8 runs (118 atoms): 804 to 4,259 s each on one H100.", "searches for saddles and their ends with a learned potential, and not DFT, 6 runs (118 atoms): 703 to 907 s each on one shared H100.", "saddles from proposed paths, in r²SCAN at the searches' cutoff, in our DFT code, 3 runs (118 atoms): 318 to 509 s each on one H100.", "single points in r²SCAN, with the search for lower states, in our DFT code, 12 runs (117 to 118 atoms): 95 to 694 s each on 8 vCPUs (AMD EPYC 9755).", "single points in r²SCAN, then r²SCAN+rVV10, then PBEsol, with the search for lower states, in our DFT code, 9 runs (118 atoms): 202 to 439 s each on 8 vCPUs (AMD EPYC 9755).", "single points in HSE06, then DD-PBE0, with the search for lower states, in our DFT code, 9 runs (118 atoms): 29 to 45 s each on one H100.", "relaxations of the film with the guest taken out, in r²SCAN at the searches' cutoff, in our DFT code, 3 runs (117 atoms): 406 to 564 s each on 4 vCPUs (AMD EPYC 9755).", "bands that could complete a lower chain, in r²SCAN at the searches' cutoff, in our DFT code, 3 runs (118 atoms): 121 to 186 s each on one H100."]}